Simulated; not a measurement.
{"formula": "BiMnSnO6", "space_group": "Pc", "property": "orbital make-up of the electronic states", "method": {"name": "r²SCAN+U (U = 1.7 eV on Mn), with Löwdin's projections of the states", "program": "our DFT code", "known_error": "In our tests on eleven compounds of Cr to Ni, VASP's U, which acts on other orbitals than our DFT code's, gave the d states 1 to 9 points more of the valence edge, in one made the lowest empty state another band's, and moved the d states' centre up by up to 0.4 eV and the anion's p down by up to 0.6 in the five where those were compared, while another choice of orbitals often changes a share by 10 to 60% of itself."}, "notes": ["Our DFT code projects the states on free atoms' orbitals, made orthogonal by Löwdin's method, and our own script averages over energy, so counts and shares are approximate.", "A shell's centre is the mean energy of the middle 80% of its filled states, over all its element's atoms, and its marks are the means around their 10% and 90% points. Its count includes its share of the bonds, so a formally empty shell has one too.", "What a shell has below the lowest energy that is counted, as in the 2s bands of N, O and F, is left out, so its count can be short.", "Energies are from the Fermi level, and states are counted down to −12 eV, or −17 for Bi 6s and Sn 5s. A shell may have gaps between its marks, so its centre is a mean and needn't be a level. Weight in a distant band can pull a mark far out, and the centre too.", "The U lowers the filled states of the shell that it acts on and raises the empty ones, so these figures depend on its size.", "Densities of states are of both spins, and are converged to about 5%, except beside narrow peaks and in dips. Those at the Fermi level are averaged over about 0.1 eV, so beside a steep edge they take in its tail.", "The rest of the states lies in shells that aren't named, such as most elements' outer s, or in no orbital, as between the atoms. Most metals' empty p shells aren't projected on, so their neighbours' counts and shares take in part of that weight.", "These states are calculated without spin–orbit coupling, which would split Bi 6p and Sn 5p.", "The remaining notes are on the crystal's structure and ground state.", "The ground state's two gaps alone don't show whether spin–orbit coupling has inverted the bands.", "r²SCAN+U can choose the wrong magnetic order, or give one to a crystal that really has none.", "With a U, an order of the d orbitals can distort a crystal far more than it really does."], "caution": "The crystal's structure or ground state is in some doubt; see the notes after the results.", "values": {"filled_shells": {"Bi 6s": {"electrons_per_atom": 1.0, "centre_eV": -10.22, "lower_mark_eV": -10.6, "upper_mark_eV": -7.2}, "Bi 6p": {"electrons_per_atom": 1.1, "centre_eV": -5.35, "lower_mark_eV": -6.9, "upper_mark_eV": -3.3}, "Mn 3d": {"electrons_per_atom": 4.8, "centre_eV": -4.08, "lower_mark_eV": -6.1, "upper_mark_eV": -1.3}, "Sn 5s": {"electrons_per_atom": 0.6, "centre_eV": -7.53, "lower_mark_eV": -9.0, "upper_mark_eV": -5.2}, "Sn 5p": {"electrons_per_atom": 0.8, "centre_eV": -5.05, "lower_mark_eV": -6.6, "upper_mark_eV": -3.1}, "O 2p": {"electrons_per_atom": 5.0, "centre_eV": -3.58, "lower_mark_eV": -6.6, "upper_mark_eV": -1.8}}, "states_at_the_fermi_level_per_eV_per_atom": 0.012, "mean_states_per_eV_per_atom_in_ranges_from_the_fermi_level": {"−1.5 to 0 eV": 0.13, "−0.3 to 0 eV": 0.18, "0 to 0.3 eV": 0.005, "0 to 1.5 eV": 0.14}, "shares_at_the_fermi_level_percent": {"O 2p": 52, "Mn 3d": 38, "Bi 6s": 1, "Bi 6p": 1, "Sn 5p": 1, "the rest": 6}, "states_at_the_fermi_level_per_eV_per_atom_of_its_element": {"Bi 6s": 0.001, "Bi 6p": 0.001, "Mn 3d": 0.04, "Sn 5s": 0.0, "Sn 5p": 0.001, "O 2p": 0.009}}, "structure": {"cell": {"a": 4.759, "b": 4.764, "c": 10.564, "beta": 114.62}, "sites": [["Bi", "2a", 0, 0.2383, 0], ["Mn", "2a", 0.336, 0.2501, 0.3337], ["Sn", "2a", 0.6682, 0.2619, 0.6677], ["O", "2a", 0.0339, 0.4507, 0.8321], ["O", "2a", 0.3135, 0.078, 0.4947], ["O", "2a", 0.3673, 0.429, 0.1763], ["O", "2a", 0.6312, 0.0491, 0.8299], ["O", "2a", 0.6916, 0.4539, 0.5009], ["O", "2a", 0.9758, 0.0401, 0.1694]], "relaxed_in": "r²SCAN+U (U = 1.7 eV on Mn)", "starting_structure": "a calculated one from the Alexandria database"}, "ground_state": {"method": "r²SCAN+U", "program": "our DFT code", "energy_above_hull_meV_per_atom": 108, "magnetic_order": "antiferromagnetic", "kind_of_order_is_decided_in_this_method": false}, "notes_on_the_results": {"notes": ["Within 1.5 eV of the Fermi level the density of states, per eV and atom and averaged over about 0.1 eV, is highest (0.45) at the lower end of that range. Within 1.5 eV of the Fermi level it is lowest (0.005) at +0.10 eV.", "The remaining notes are on the crystal's structure and ground state.", "The crystal's relaxation began in space group P4_2nm with 18 atoms in the primitive cell, and didn't keep that symmetry.", "The electrons with a U may settle in several states, and this is the lowest that a search found in this cell.", "The crystal comes out as a metal with its U, which suits insulators: a U favours moments, and an order of charges or orbitals that would open a gap can be missed."]}, "run_times": {"this_property": ["Our DFT code, r²SCAN+U single point with density of states (36 atoms, 128 k-points, 686-point k-mesh for the density of states, spin-polarised): 24 min on 16 vCPUs (AMD EPYC)."]}}